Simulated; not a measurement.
{"formula": "CoIr2", "space_group": "Cmcm", "property": "altermagnetism and spin splitting", "method": {"name": "r²SCAN", "program": "dft", "known_error": "Its classing of a given order agreed with a second analysis for all 137 antiferromagnets in our tests, so it is as sure as the calculated order and structure."}, "notes": ["The values leave out spin–orbit coupling.", "The remaining notes are on the crystal's structure and ground state.", "r²SCAN puts the magnetic metals Cr, Fe and Co too low in energy beside many of their compounds, so one that has been made can seem unstable, most of all where that element is among its competing phases.", "r²SCAN can give a metal moments that are too large, or that the real one lacks, and can choose the wrong order."], "structure": {"cell": {"a": 3.738, "b": 11.285, "c": 3.768}, "sites": [["Co", "4c", 0, 0.0782, 0.25], ["Ir", "4c", 0, 0.417, 0.25], ["Ir", "4c", 0, 0.7531, 0.25]], "relaxed_in": "r²SCAN", "starting_structure": "a calculated one from the Alexandria database"}, "values": {"is_altermagnet": false, "largest_spin_moment_within_a_sphere_μB": 1.92}, "ground_state": {"method": "r²SCAN", "program": "dft", "energy_above_hull_meV_per_atom": 33, "magnetic_order": "antiferromagnetic"}, "notes_on_the_results": {"notes": ["In the calculated order, spins are parallel out to 2.58 Å, and opposed in all of the Co–Co pairs at 3.74 Å and in none at 3.77 Å. The real crystal's pattern can be another.", "It isn't an altermagnet, since a translation takes one spin's atoms to the other's, which makes the two spins' bands the same at every k-point. None of the orders that were searched is one."]}}